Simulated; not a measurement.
{"series": "C on the Si site of 4H-SiC in a stack of nitrided SiO₂ on 4H-SiC(11-20), by its depth at interface 2, 4H-SiC(11-20) under nitrided SiO₂", "what_changes": "its depth, and with it the local bonds and strain, and the potential of any built-in field, which in a glass is an accident of this small cell", "about": "These values are gathered from the members' own records, and the series may have further members that aren't given here. A pair of members is compared in the methods that have both. The methods disagree on it if two put it in opposite orders, each by more than any stated margin, and it's otherwise too close to tell if one is within that margin. Signs are counted likewise. A percentage is null where the mean size is within the margin. Agreement between methods doesn't show that they're right.", "quantities": [{"quantity": "the level +1/0, in eV over the valence edge of 4H-SiC", "methods_and_checks": ["Plane-wave PAW DFT, with waves that fade out about a cutoff of 510 eV and end at 561, the one k-point (¼, ¼, ¼) and 0.01 eV of Gaussian smearing. The meta-GGA r²SCAN and the screened hybrid HSE06 each relaxed all the atoms, at a fixed lattice. Each cell is a periodic stack of 200 to 350 atoms or so, and a charge's images are corrected for in a model of layered dielectrics. Each charge has the lowest form that a search found near that site with the charge kept at the defect. Where a level lies outside the stack's gap, one of its charges is only metastable, and may lie several eV over a form that gives its carrier to the bands. A layer's band edges are calculated apart, in the same functional on a k-mesh, and lined up by the potential at its inner atoms. They are the bulk material's, and lack a thin layer's confinement, though a monolayer's are those of the lone sheet. A crystal's have r²SCAN's shift from spin–orbit coupling, which nothing else has, and a glass's lie in the tails of its bands. Against 10 measured levels of dangling bonds at Si and SiC under SiO₂, HSE06 was 0.58 eV off on average (28% of the gap). That failed our check, as it did no better between like cases than predicting no change. On Si its +1/0 levels were on average 0.31 eV too low (28%), and its 0/−1 levels 0.13 eV too high (12%). On SiC those of a C adatom over a second-layer C, which may not be the measured centre, were 2.01 eV too high (62%). On the hollow site, which was tried afterwards, its +1/0 level was 0.43 eV too low (13%), and its 0/−1 level 0.92 eV too high (28%). Against 46 measured levels of main-group defects in bulk crystals, placed in the middle of such stacks' channels, HSE06 gave a value for 43, and was 0.13 eV off on average (7% of the gap). That missed our marks, but beat predicting no change between like cases. Against 24 measured levels of transition metals placed likewise, HSE06 was 0.18 eV off on average (13% of the gap). That passed our check. Against 9 measured levels in insulators, which are less surely assigned, HSE06 gave a value for 7, and was 0.54 eV off on average (8% of the insulator's calculated gap), mostly too low. That missed our marks, but beat predicting no change between like cases. Against 36 measured valence offsets at insulators, HSE06 was 0.73 eV off on average (36% of their size), mostly too low. That missed our marks, but beat predicting no change between like cases. HSE06's isotropic hyperfine couplings were a median of 22% from 9 measured ones. That missed our marks, but beat predicting no change between like cases."], "members": [{"member": "0.9 Å into the 4H-SiC from interface 2, 4H-SiC(11-20) under nitrided SiO₂ (at Si5, which was bonded to two N, one C and one O)", "HSE06": 0.0, "HISS": 0.31, "TASK": -0.16, "r²SCAN": -0.24}, {"member": "2.3 Å into the 4H-SiC from interface 2, 4H-SiC(11-20) under nitrided SiO₂ (at Si31, which was bonded to three C and one N)", "HSE06": -0.34, "HISS": -0.04, "TASK": -0.53, "r²SCAN": -0.53}, {"member": "3.7 Å into the 4H-SiC from interface 2, 4H-SiC(11-20) under nitrided SiO₂ (at Si39, which was bonded to four C)", "HSE06": -0.08, "HISS": 0.23, "TASK": -0.26, "r²SCAN": -0.26}], "agreement": {"margin": 0.05, "HISS against HSE06": {"on_each_member's_sign": {"agree": 0, "disagree": 1, "too_close_to_tell": 2}, "on_each_pair's_order": {"agree": 3, "disagree": 0}, "mean_difference": 0.307, "mean_absolute_difference_as_percent_of_the_mean_size": 219.0, "mean_absolute_difference_in_changes_between_members_as_percent_of_their_mean_size": 2.9}, "TASK against HSE06": {"on_each_member's_sign": {"agree": 2, "disagree": 0, "too_close_to_tell": 1}, "on_each_pair's_order": {"agree": 3, "disagree": 0}, "mean_difference": -0.177, "mean_absolute_difference_as_percent_of_the_mean_size": 126.2, "mean_absolute_difference_in_changes_between_members_as_percent_of_their_mean_size": 8.8}, "r²SCAN against HSE06": {"on_each_member's_sign": {"agree": 2, "disagree": 0, "too_close_to_tell": 1}, "on_each_pair's_order": {"agree": 2, "disagree": 0, "too_close_to_tell": 1}, "mean_difference": -0.203, "mean_absolute_difference_as_percent_of_the_mean_size": 145.2, "mean_absolute_difference_in_changes_between_members_as_percent_of_their_mean_size": 17.6}}}, {"quantity": "the level 0/−1, in eV over the valence edge of 4H-SiC", "methods_and_checks": ["Plane-wave PAW DFT, with waves that fade out about a cutoff of 510 eV and end at 561, the one k-point (¼, ¼, ¼) and 0.01 eV of Gaussian smearing. The meta-GGA r²SCAN and the screened hybrid HSE06 each relaxed all the atoms, at a fixed lattice. Each cell is a periodic stack of 200 to 350 atoms or so, and a charge's images are corrected for in a model of layered dielectrics. Each charge has the lowest form that a search found near that site with the charge kept at the defect. Where a level lies outside the stack's gap, one of its charges is only metastable, and may lie several eV over a form that gives its carrier to the bands. A layer's band edges are calculated apart, in the same functional on a k-mesh, and lined up by the potential at its inner atoms. They are the bulk material's, and lack a thin layer's confinement, though a monolayer's are those of the lone sheet. A crystal's have r²SCAN's shift from spin–orbit coupling, which nothing else has, and a glass's lie in the tails of its bands. Against 10 measured levels of dangling bonds at Si and SiC under SiO₂, HSE06 was 0.58 eV off on average (28% of the gap). That failed our check, as it did no better between like cases than predicting no change. On Si its +1/0 levels were on average 0.31 eV too low (28%), and its 0/−1 levels 0.13 eV too high (12%). On SiC those of a C adatom over a second-layer C, which may not be the measured centre, were 2.01 eV too high (62%). On the hollow site, which was tried afterwards, its +1/0 level was 0.43 eV too low (13%), and its 0/−1 level 0.92 eV too high (28%). Against 46 measured levels of main-group defects in bulk crystals, placed in the middle of such stacks' channels, HSE06 gave a value for 43, and was 0.13 eV off on average (7% of the gap). That missed our marks, but beat predicting no change between like cases. Against 24 measured levels of transition metals placed likewise, HSE06 was 0.18 eV off on average (13% of the gap). That passed our check. Against 9 measured levels in insulators, which are less surely assigned, HSE06 gave a value for 7, and was 0.54 eV off on average (8% of the insulator's calculated gap), mostly too low. That missed our marks, but beat predicting no change between like cases. Against 36 measured valence offsets at insulators, HSE06 was 0.73 eV off on average (36% of their size), mostly too low. That missed our marks, but beat predicting no change between like cases. HSE06's isotropic hyperfine couplings were a median of 22% from 9 measured ones. That missed our marks, but beat predicting no change between like cases."], "members": [{"member": "0.9 Å into the 4H-SiC from interface 2, 4H-SiC(11-20) under nitrided SiO₂ (at Si5, which was bonded to two N, one C and one O)", "HSE06": 3.63, "HISS": 3.9, "TASK": 3.11, "r²SCAN": 3.01}, {"member": "2.3 Å into the 4H-SiC from interface 2, 4H-SiC(11-20) under nitrided SiO₂ (at Si31, which was bonded to three C and one N)", "HSE06": 3.29, "HISS": 3.57, "TASK": 2.9, "r²SCAN": 2.68}, {"member": "3.7 Å into the 4H-SiC from interface 2, 4H-SiC(11-20) under nitrided SiO₂ (at Si39, which was bonded to four C)", "HSE06": 3.31, "HISS": 3.64, "TASK": 2.89, "r²SCAN": 2.74}], "agreement": {"margin": 0.05, "HISS against HSE06": {"on_each_member's_sign": {"agree": 3, "disagree": 0}, "on_each_pair's_order": {"agree": 2, "disagree": 0, "too_close_to_tell": 1}, "mean_difference": 0.293, "mean_absolute_difference_as_percent_of_the_mean_size": 8.6, "mean_absolute_difference_in_changes_between_members_as_percent_of_their_mean_size": 17.6}, "TASK against HSE06": {"on_each_member's_sign": {"agree": 3, "disagree": 0}, "on_each_pair's_order": {"agree": 2, "disagree": 0, "too_close_to_tell": 1}, "mean_difference": -0.443, "mean_absolute_difference_as_percent_of_the_mean_size": 13.0, "mean_absolute_difference_in_changes_between_members_as_percent_of_their_mean_size": 38.2}, "r²SCAN against HSE06": {"on_each_member's_sign": {"agree": 3, "disagree": 0}, "on_each_pair's_order": {"agree": 2, "disagree": 0, "too_close_to_tell": 1}, "mean_difference": -0.6, "mean_absolute_difference_as_percent_of_the_mean_size": 17.6, "mean_absolute_difference_in_changes_between_members_as_percent_of_their_mean_size": 14.7}}}, {"quantity": "the level −1/−2, in eV over the valence edge of 4H-SiC", "methods_and_checks": ["Plane-wave PAW DFT, with waves that fade out about a cutoff of 510 eV and end at 561, the one k-point (¼, ¼, ¼) and 0.01 eV of Gaussian smearing. The meta-GGA r²SCAN and the screened hybrid HSE06 each relaxed all the atoms, at a fixed lattice. Each cell is a periodic stack of 200 to 350 atoms or so, and a charge's images are corrected for in a model of layered dielectrics. Each charge has the lowest form that a search found near that site with the charge kept at the defect. Where a level lies outside the stack's gap, one of its charges is only metastable, and may lie several eV over a form that gives its carrier to the bands. A layer's band edges are calculated apart, in the same functional on a k-mesh, and lined up by the potential at its inner atoms. They are the bulk material's, and lack a thin layer's confinement, though a monolayer's are those of the lone sheet. A crystal's have r²SCAN's shift from spin–orbit coupling, which nothing else has, and a glass's lie in the tails of its bands. Against 10 measured levels of dangling bonds at Si and SiC under SiO₂, HSE06 was 0.58 eV off on average (28% of the gap). That failed our check, as it did no better between like cases than predicting no change. On Si its +1/0 levels were on average 0.31 eV too low (28%), and its 0/−1 levels 0.13 eV too high (12%). On SiC those of a C adatom over a second-layer C, which may not be the measured centre, were 2.01 eV too high (62%). On the hollow site, which was tried afterwards, its +1/0 level was 0.43 eV too low (13%), and its 0/−1 level 0.92 eV too high (28%). Against 46 measured levels of main-group defects in bulk crystals, placed in the middle of such stacks' channels, HSE06 gave a value for 43, and was 0.13 eV off on average (7% of the gap). That missed our marks, but beat predicting no change between like cases. Against 24 measured levels of transition metals placed likewise, HSE06 was 0.18 eV off on average (13% of the gap). That passed our check. Against 9 measured levels in insulators, which are less surely assigned, HSE06 gave a value for 7, and was 0.54 eV off on average (8% of the insulator's calculated gap), mostly too low. That missed our marks, but beat predicting no change between like cases. Against 36 measured valence offsets at insulators, HSE06 was 0.73 eV off on average (36% of their size), mostly too low. That missed our marks, but beat predicting no change between like cases. HSE06's isotropic hyperfine couplings were a median of 22% from 9 measured ones. That missed our marks, but beat predicting no change between like cases."], "members": [{"member": "0.9 Å into the 4H-SiC from interface 2, 4H-SiC(11-20) under nitrided SiO₂ (at Si5, which was bonded to two N, one C and one O)", "HSE06": 3.83, "HISS": 4.35, "TASK": 3.6, "r²SCAN": 3.44}, {"member": "2.3 Å into the 4H-SiC from interface 2, 4H-SiC(11-20) under nitrided SiO₂ (at Si31, which was bonded to three C and one N)", "HSE06": 3.34, "HISS": 3.83, "TASK": 3.03, "r²SCAN": 2.98}, {"member": "3.7 Å into the 4H-SiC from interface 2, 4H-SiC(11-20) under nitrided SiO₂ (at Si39, which was bonded to four C)", "HSE06": 3.38, "HISS": 3.88, "TASK": 3.12, "r²SCAN": 3.01}], "agreement": {"margin": 0.05, "HISS against HSE06": {"on_each_member's_sign": {"agree": 3, "disagree": 0}, "on_each_pair's_order": {"agree": 2, "disagree": 0, "too_close_to_tell": 1}, "mean_difference": 0.503, "mean_absolute_difference_as_percent_of_the_mean_size": 14.3, "mean_absolute_difference_in_changes_between_members_as_percent_of_their_mean_size": 6.1}, "TASK against HSE06": {"on_each_member's_sign": {"agree": 3, "disagree": 0}, "on_each_pair's_order": {"agree": 2, "disagree": 0, "too_close_to_tell": 1}, "mean_difference": -0.267, "mean_absolute_difference_as_percent_of_the_mean_size": 7.6, "mean_absolute_difference_in_changes_between_members_as_percent_of_their_mean_size": 16.3}, "r²SCAN against HSE06": {"on_each_member's_sign": {"agree": 3, "disagree": 0}, "on_each_pair's_order": {"agree": 2, "disagree": 0, "too_close_to_tell": 1}, "mean_difference": -0.373, "mean_absolute_difference_as_percent_of_the_mean_size": 10.6, "mean_absolute_difference_in_changes_between_members_as_percent_of_their_mean_size": 6.1}}}, {"quantity": "the formation energy of charge +1, in eV, with atoms exchanged with their elements and the Fermi level at the valence edge of 4H-SiC", "methods_and_checks": ["Plane-wave PAW DFT, with waves that fade out about a cutoff of 510 eV and end at 561, the one k-point (¼, ¼, ¼) and 0.01 eV of Gaussian smearing. The meta-GGA r²SCAN and the screened hybrid HSE06 each relaxed all the atoms, at a fixed lattice. Each cell is a periodic stack of 200 to 350 atoms or so, and a charge's images are corrected for in a model of layered dielectrics. Each charge has the lowest form that a search found near that site with the charge kept at the defect. Where a level lies outside the stack's gap, one of its charges is only metastable, and may lie several eV over a form that gives its carrier to the bands. A layer's band edges are calculated apart, in the same functional on a k-mesh, and lined up by the potential at its inner atoms. They are the bulk material's, and lack a thin layer's confinement, though a monolayer's are those of the lone sheet. A crystal's have r²SCAN's shift from spin–orbit coupling, which nothing else has, and a glass's lie in the tails of its bands. Against 10 measured levels of dangling bonds at Si and SiC under SiO₂, HSE06 was 0.58 eV off on average (28% of the gap). That failed our check, as it did no better between like cases than predicting no change. On Si its +1/0 levels were on average 0.31 eV too low (28%), and its 0/−1 levels 0.13 eV too high (12%). On SiC those of a C adatom over a second-layer C, which may not be the measured centre, were 2.01 eV too high (62%). On the hollow site, which was tried afterwards, its +1/0 level was 0.43 eV too low (13%), and its 0/−1 level 0.92 eV too high (28%). Against 46 measured levels of main-group defects in bulk crystals, placed in the middle of such stacks' channels, HSE06 gave a value for 43, and was 0.13 eV off on average (7% of the gap). That missed our marks, but beat predicting no change between like cases. Against 24 measured levels of transition metals placed likewise, HSE06 was 0.18 eV off on average (13% of the gap). That passed our check. Against 9 measured levels in insulators, which are less surely assigned, HSE06 gave a value for 7, and was 0.54 eV off on average (8% of the insulator's calculated gap), mostly too low. That missed our marks, but beat predicting no change between like cases. Against 36 measured valence offsets at insulators, HSE06 was 0.73 eV off on average (36% of their size), mostly too low. That missed our marks, but beat predicting no change between like cases. HSE06's isotropic hyperfine couplings were a median of 22% from 9 measured ones. That missed our marks, but beat predicting no change between like cases."], "members": [{"member": "0.9 Å into the 4H-SiC from interface 2, 4H-SiC(11-20) under nitrided SiO₂ (at Si5, which was bonded to two N, one C and one O)", "HSE06": 5.26, "HISS": 5.35, "r²SCAN": 5.67}, {"member": "2.3 Å into the 4H-SiC from interface 2, 4H-SiC(11-20) under nitrided SiO₂ (at Si31, which was bonded to three C and one N)", "HSE06": 4.92, "HISS": 5.02, "r²SCAN": 5.18}, {"member": "3.7 Å into the 4H-SiC from interface 2, 4H-SiC(11-20) under nitrided SiO₂ (at Si39, which was bonded to four C)", "HSE06": 4.16, "HISS": 4.2, "r²SCAN": 4.38}], "agreement": {"margin": 0.05, "all methods": {"on_each_member's_sign": {"agree": 3, "disagree": 0}, "on_each_pair's_order": {"agree": 3, "disagree": 0}}, "HISS against HSE06": {"on_each_member's_sign": {"agree": 3, "disagree": 0}, "on_each_pair's_order": {"agree": 3, "disagree": 0}, "mean_difference": 0.0767, "mean_absolute_difference_as_percent_of_the_mean_size": 1.6, "mean_absolute_difference_in_changes_between_members_as_percent_of_their_mean_size": 5.5}, "r²SCAN against HSE06": {"on_each_member's_sign": {"agree": 3, "disagree": 0}, "on_each_pair's_order": {"agree": 3, "disagree": 0}, "mean_difference": 0.297, "mean_absolute_difference_as_percent_of_the_mean_size": 6.2, "mean_absolute_difference_in_changes_between_members_as_percent_of_their_mean_size": 17.3}}}, {"quantity": "the formation energy of charge 0, in eV, with atoms exchanged with their elements", "methods_and_checks": ["Plane-wave PAW DFT, with waves that fade out about a cutoff of 510 eV and end at 561, the one k-point (¼, ¼, ¼) and 0.01 eV of Gaussian smearing. The meta-GGA r²SCAN and the screened hybrid HSE06 each relaxed all the atoms, at a fixed lattice. Each cell is a periodic stack of 200 to 350 atoms or so, and a charge's images are corrected for in a model of layered dielectrics. Each charge has the lowest form that a search found near that site with the charge kept at the defect. Where a level lies outside the stack's gap, one of its charges is only metastable, and may lie several eV over a form that gives its carrier to the bands. A layer's band edges are calculated apart, in the same functional on a k-mesh, and lined up by the potential at its inner atoms. They are the bulk material's, and lack a thin layer's confinement, though a monolayer's are those of the lone sheet. A crystal's have r²SCAN's shift from spin–orbit coupling, which nothing else has, and a glass's lie in the tails of its bands. Against 10 measured levels of dangling bonds at Si and SiC under SiO₂, HSE06 was 0.58 eV off on average (28% of the gap). That failed our check, as it did no better between like cases than predicting no change. On Si its +1/0 levels were on average 0.31 eV too low (28%), and its 0/−1 levels 0.13 eV too high (12%). On SiC those of a C adatom over a second-layer C, which may not be the measured centre, were 2.01 eV too high (62%). On the hollow site, which was tried afterwards, its +1/0 level was 0.43 eV too low (13%), and its 0/−1 level 0.92 eV too high (28%). Against 46 measured levels of main-group defects in bulk crystals, placed in the middle of such stacks' channels, HSE06 gave a value for 43, and was 0.13 eV off on average (7% of the gap). That missed our marks, but beat predicting no change between like cases. Against 24 measured levels of transition metals placed likewise, HSE06 was 0.18 eV off on average (13% of the gap). That passed our check. Against 9 measured levels in insulators, which are less surely assigned, HSE06 gave a value for 7, and was 0.54 eV off on average (8% of the insulator's calculated gap), mostly too low. That missed our marks, but beat predicting no change between like cases. Against 36 measured valence offsets at insulators, HSE06 was 0.73 eV off on average (36% of their size), mostly too low. That missed our marks, but beat predicting no change between like cases. HSE06's isotropic hyperfine couplings were a median of 22% from 9 measured ones. That missed our marks, but beat predicting no change between like cases."], "members": [{"member": "0.9 Å into the 4H-SiC from interface 2, 4H-SiC(11-20) under nitrided SiO₂ (at Si5, which was bonded to two N, one C and one O)", "HSE06": 5.26, "HISS": 5.66, "r²SCAN": 5.43}, {"member": "2.3 Å into the 4H-SiC from interface 2, 4H-SiC(11-20) under nitrided SiO₂ (at Si31, which was bonded to three C and one N)", "HSE06": 4.58, "HISS": 4.98, "r²SCAN": 4.65}, {"member": "3.7 Å into the 4H-SiC from interface 2, 4H-SiC(11-20) under nitrided SiO₂ (at Si39, which was bonded to four C)", "HSE06": 4.08, "HISS": 4.43, "r²SCAN": 4.12}, {"member": "6.8 Å into the 4H-SiC from interface 2, 4H-SiC(11-20) under nitrided SiO₂ (at Si69, which was bonded to four C)", "HSE06": 3.73, "HISS": 4.08, "r²SCAN": 3.79}], "agreement": {"margin": 0.05, "all methods": {"on_each_member's_sign": {"agree": 4, "disagree": 0}, "on_each_pair's_order": {"agree": 6, "disagree": 0}}, "HISS against HSE06": {"on_each_member's_sign": {"agree": 4, "disagree": 0}, "on_each_pair's_order": {"agree": 6, "disagree": 0}, "mean_difference": 0.375, "mean_absolute_difference_as_percent_of_the_mean_size": 8.5, "mean_absolute_difference_in_changes_between_members_as_percent_of_their_mean_size": 3.9}, "r²SCAN against HSE06": {"on_each_member's_sign": {"agree": 4, "disagree": 0}, "on_each_pair's_order": {"agree": 6, "disagree": 0}, "mean_difference": 0.085, "mean_absolute_difference_as_percent_of_the_mean_size": 1.9, "mean_absolute_difference_in_changes_between_members_as_percent_of_their_mean_size": 7.9}}}, {"quantity": "the formation energy of charge −1, in eV, with atoms exchanged with their elements and the Fermi level at the valence edge of 4H-SiC", "methods_and_checks": ["Plane-wave PAW DFT, with waves that fade out about a cutoff of 510 eV and end at 561, the one k-point (¼, ¼, ¼) and 0.01 eV of Gaussian smearing. The meta-GGA r²SCAN and the screened hybrid HSE06 each relaxed all the atoms, at a fixed lattice. Each cell is a periodic stack of 200 to 350 atoms or so, and a charge's images are corrected for in a model of layered dielectrics. Each charge has the lowest form that a search found near that site with the charge kept at the defect. Where a level lies outside the stack's gap, one of its charges is only metastable, and may lie several eV over a form that gives its carrier to the bands. A layer's band edges are calculated apart, in the same functional on a k-mesh, and lined up by the potential at its inner atoms. They are the bulk material's, and lack a thin layer's confinement, though a monolayer's are those of the lone sheet. A crystal's have r²SCAN's shift from spin–orbit coupling, which nothing else has, and a glass's lie in the tails of its bands. Against 10 measured levels of dangling bonds at Si and SiC under SiO₂, HSE06 was 0.58 eV off on average (28% of the gap). That failed our check, as it did no better between like cases than predicting no change. On Si its +1/0 levels were on average 0.31 eV too low (28%), and its 0/−1 levels 0.13 eV too high (12%). On SiC those of a C adatom over a second-layer C, which may not be the measured centre, were 2.01 eV too high (62%). On the hollow site, which was tried afterwards, its +1/0 level was 0.43 eV too low (13%), and its 0/−1 level 0.92 eV too high (28%). Against 46 measured levels of main-group defects in bulk crystals, placed in the middle of such stacks' channels, HSE06 gave a value for 43, and was 0.13 eV off on average (7% of the gap). That missed our marks, but beat predicting no change between like cases. Against 24 measured levels of transition metals placed likewise, HSE06 was 0.18 eV off on average (13% of the gap). That passed our check. Against 9 measured levels in insulators, which are less surely assigned, HSE06 gave a value for 7, and was 0.54 eV off on average (8% of the insulator's calculated gap), mostly too low. That missed our marks, but beat predicting no change between like cases. Against 36 measured valence offsets at insulators, HSE06 was 0.73 eV off on average (36% of their size), mostly too low. That missed our marks, but beat predicting no change between like cases. HSE06's isotropic hyperfine couplings were a median of 22% from 9 measured ones. That missed our marks, but beat predicting no change between like cases."], "members": [{"member": "0.9 Å into the 4H-SiC from interface 2, 4H-SiC(11-20) under nitrided SiO₂ (at Si5, which was bonded to two N, one C and one O)", "HSE06": 8.88, "HISS": 9.55, "r²SCAN": 8.44}, {"member": "2.3 Å into the 4H-SiC from interface 2, 4H-SiC(11-20) under nitrided SiO₂ (at Si31, which was bonded to three C and one N)", "HSE06": 7.87, "HISS": 8.56, "r²SCAN": 7.33}, {"member": "3.7 Å into the 4H-SiC from interface 2, 4H-SiC(11-20) under nitrided SiO₂ (at Si39, which was bonded to four C)", "HSE06": 7.39, "HISS": 8.08, "r²SCAN": 6.86}], "agreement": {"margin": 0.05, "all methods": {"on_each_member's_sign": {"agree": 3, "disagree": 0}, "on_each_pair's_order": {"agree": 3, "disagree": 0}}, "HISS against HSE06": {"on_each_member's_sign": {"agree": 3, "disagree": 0}, "on_each_pair's_order": {"agree": 3, "disagree": 0}, "mean_difference": 0.683, "mean_absolute_difference_as_percent_of_the_mean_size": 8.5, "mean_absolute_difference_in_changes_between_members_as_percent_of_their_mean_size": 1.3}, "r²SCAN against HSE06": {"on_each_member's_sign": {"agree": 3, "disagree": 0}, "on_each_pair's_order": {"agree": 3, "disagree": 0}, "mean_difference": -0.503, "mean_absolute_difference_as_percent_of_the_mean_size": 6.3, "mean_absolute_difference_in_changes_between_members_as_percent_of_their_mean_size": 6.7}}}, {"quantity": "the formation energy of charge −2, in eV, with atoms exchanged with their elements and the Fermi level at the valence edge of 4H-SiC", "methods_and_checks": ["Plane-wave PAW DFT, with waves that fade out about a cutoff of 510 eV and end at 561, the one k-point (¼, ¼, ¼) and 0.01 eV of Gaussian smearing. The meta-GGA r²SCAN and the screened hybrid HSE06 each relaxed all the atoms, at a fixed lattice. Each cell is a periodic stack of 200 to 350 atoms or so, and a charge's images are corrected for in a model of layered dielectrics. Each charge has the lowest form that a search found near that site with the charge kept at the defect. Where a level lies outside the stack's gap, one of its charges is only metastable, and may lie several eV over a form that gives its carrier to the bands. A layer's band edges are calculated apart, in the same functional on a k-mesh, and lined up by the potential at its inner atoms. They are the bulk material's, and lack a thin layer's confinement, though a monolayer's are those of the lone sheet. A crystal's have r²SCAN's shift from spin–orbit coupling, which nothing else has, and a glass's lie in the tails of its bands. Against 10 measured levels of dangling bonds at Si and SiC under SiO₂, HSE06 was 0.58 eV off on average (28% of the gap). That failed our check, as it did no better between like cases than predicting no change. On Si its +1/0 levels were on average 0.31 eV too low (28%), and its 0/−1 levels 0.13 eV too high (12%). On SiC those of a C adatom over a second-layer C, which may not be the measured centre, were 2.01 eV too high (62%). On the hollow site, which was tried afterwards, its +1/0 level was 0.43 eV too low (13%), and its 0/−1 level 0.92 eV too high (28%). Against 46 measured levels of main-group defects in bulk crystals, placed in the middle of such stacks' channels, HSE06 gave a value for 43, and was 0.13 eV off on average (7% of the gap). That missed our marks, but beat predicting no change between like cases. Against 24 measured levels of transition metals placed likewise, HSE06 was 0.18 eV off on average (13% of the gap). That passed our check. Against 9 measured levels in insulators, which are less surely assigned, HSE06 gave a value for 7, and was 0.54 eV off on average (8% of the insulator's calculated gap), mostly too low. That missed our marks, but beat predicting no change between like cases. Against 36 measured valence offsets at insulators, HSE06 was 0.73 eV off on average (36% of their size), mostly too low. That missed our marks, but beat predicting no change between like cases. HSE06's isotropic hyperfine couplings were a median of 22% from 9 measured ones. That missed our marks, but beat predicting no change between like cases."], "members": [{"member": "0.9 Å into the 4H-SiC from interface 2, 4H-SiC(11-20) under nitrided SiO₂ (at Si5, which was bonded to two N, one C and one O)", "HSE06": 12.71, "HISS": 13.91, "r²SCAN": 11.88}, {"member": "2.3 Å into the 4H-SiC from interface 2, 4H-SiC(11-20) under nitrided SiO₂ (at Si31, which was bonded to three C and one N)", "HSE06": 11.2, "HISS": 12.39, "r²SCAN": 10.31}, {"member": "3.7 Å into the 4H-SiC from interface 2, 4H-SiC(11-20) under nitrided SiO₂ (at Si39, which was bonded to four C)", "HSE06": 10.77, "HISS": 11.96, "r²SCAN": 9.87}], "agreement": {"margin": 0.05, "all methods": {"on_each_member's_sign": {"agree": 3, "disagree": 0}, "on_each_pair's_order": {"agree": 3, "disagree": 0}}, "HISS against HSE06": {"on_each_member's_sign": {"agree": 3, "disagree": 0}, "on_each_pair's_order": {"agree": 3, "disagree": 0}, "mean_difference": 1.19, "mean_absolute_difference_as_percent_of_the_mean_size": 10.3, "mean_absolute_difference_in_changes_between_members_as_percent_of_their_mean_size": 0.5}, "r²SCAN against HSE06": {"on_each_member's_sign": {"agree": 3, "disagree": 0}, "on_each_pair's_order": {"agree": 3, "disagree": 0}, "mean_difference": -0.873, "mean_absolute_difference_as_percent_of_the_mean_size": 7.6, "mean_absolute_difference_in_changes_between_members_as_percent_of_their_mean_size": 3.6}}}]}